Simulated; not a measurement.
{"formula": "MgZn6Ga6", "space_group": "P6/mmm", "property": "electric field gradients and quadrupole couplings", "method": {"name": "r²SCAN", "program": "dft", "known_error": "In our tests on 74 crystals, 83 quadrupole couplings of various elements lay typically 10% from the measured ones, and within 25% four times in five, though small ones can be far off."}, "notes": ["The gradients are for atoms at rest. Vzz is the tensor's principal value of largest size. A coupling is the size of eQVzz/h, for the isotope's tabulated quadrupole moment Q (Stone, IAEA, INDC(NDS)-0833, 2021). A site's number counts its element's sites in the structure's order."], "caution": "Some of these results are doubtful; see the notes after them.", "structure": {"cell": {"a": 5.157, "c": 9.354}, "sites": [["Mg", "1a", 0, 0, 0], ["Zn", "6i", 0.5, 0, 0.2464], ["Ga", "2c", "1/3", "2/3", 0], ["Ga", "2d", "1/3", "2/3", 0.5], ["Ga", "2e", 0, 0, 0.3589]], "relaxed_in": "r²SCAN", "starting_structure": "a calculated one from the Alexandria database"}, "values": {"sites": {"Mg": {"Vzz_1e21_V_per_m2": 1.34, "asymmetry": 0.0, "isotope": "25Mg", "quadrupole_coupling_size_MHz": 6.43, "highest_NQR_line_MHz": 1.93}, "Zn": {"Vzz_1e21_V_per_m2": 2.09, "asymmetry": 0.77, "isotope": "67Zn", "quadrupole_coupling_size_MHz": 6.17, "highest_NQR_line_MHz": 1.69}, "Ga1": {"Vzz_1e21_V_per_m2": -1.63, "asymmetry": 0.0, "Vzz_axis": "along c", "isotope": "69Ga", "quadrupole_coupling_size_MHz": 6.72, "highest_NQR_line_MHz": 3.36}, "Ga2": {"Vzz_1e21_V_per_m2": -1.67, "asymmetry": 0.0, "Vzz_axis": "along c", "isotope": "69Ga", "quadrupole_coupling_size_MHz": 6.9, "highest_NQR_line_MHz": 3.45}, "Ga3": {"Vzz_1e21_V_per_m2": -3.89, "asymmetry": 0.0, "Vzz_axis": "along c (towards a neighbouring Ga)", "isotope": "69Ga", "quadrupole_coupling_size_MHz": 16.1, "highest_NQR_line_MHz": 8.04}}}, "ground_state": {"method": "r²SCAN", "program": "dft", "energy_above_hull_meV_per_atom": 98, "magnetic_order": "none"}, "notes_on_the_results": {"notes": ["At Ga1, a coarser mesh of k-points changes the gradient by 5%.", "At Ga2, a coarser mesh of k-points changes the gradient by 6%.", "By Löwdin's projections, Ga1's p orbital along the axis of Vzz holds 1.11 electrons, and the two across it 0.92 each on average; Ga2's p orbital along the axis of Vzz holds 0.93 electrons, and the two across it 0.65 each on average; Ga3's p orbital along the axis of Vzz holds 0.92 electrons, and the two across it 0.85 each on average. These counts move charge from anions to cations, so they compare only between sites with like neighbours, and to about 0.03 electron. In our tests such counts followed large changes of a gradient, but not always those of about 10%.", "At Mg and Zn, a coarser mesh of k-points may change the gradient by up to a quarter, or by 0.04 × 10²¹ V/m² where it is small."]}, "run_times": {"this_property": ["r²SCAN single point with electric field gradients (13 atoms, 1,029 k-points): 7 s on 16 vCPUs (AMD EPYC).", "r²SCAN single point with electric field gradients (13 atoms, 600 k-points): 45 s on 4 vCPUs (Intel Xeon).", "r²SCAN single point (13 atoms, 500 k-points): 47 s on 4 vCPUs (Intel Xeon).", "Together these used 8.0 vCPU-minutes."]}}